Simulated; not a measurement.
{"formula": "Ba4OBr6", "space_group": "P6_3mc", "property": "second-order optical susceptibility", "method": {"name": "r²SCAN perturbation theory to third order, for the electrons at low frequency with the ions held, on the structure from r²SCAN+rVV10", "program": "The DFT code, with our own scripts for the figures over directions", "known_error": "In our tests on 17 crystals with gaps over 1.5 eV in r²SCAN, a main entry was typically 15% from the one measured with infrared light and at worst 3 times it, in NaNO₂, and small entries were far rougher."}, "notes": ["The response has local fields but no excitons, and keeps r²SCAN's own gap, which is about 5.1 eV on its k-mesh, though a mesh can miss the band edges.", "d is half of χ⁽²⁾, in Voigt's notation with x along a and z along c. Symmetry, and Kleinman's at low frequency, gives the entries that aren't listed, and all change sign in the inverted crystal.", "A powder's d is Kurtz and Perry's root mean square over orientations, which ignores phase matching. The largest d is a size, without its sign.", "Miller's ratio is the powder's d over the cube of the mean linear susceptibility.", "The remaining notes are on the crystal's structure and ground state.", "The gap of a halide in r²SCAN+rVV10 is typically 25 to 35% too narrow, by our tests."], "values": {"powder_d_pm_per_V": 0.26, "largest_d_with_pump_and_harmonic_polarised_alike_pm_per_V": 0.29, "light_polarised_for_that_d": "at θ = 58° from z, at any φ", "d_pm_per_V": {"d31": 0.28, "d33": -0.17}, "refractive_indices_for_light_polarised": {"across c": 1.818, "along c": 1.825}, "miller_ratio_pm_per_V": 0.021}, "structure": {"cell": {"a": 10.326, "c": 7.861}, "sites": [["Ba", "2b", "1/3", "2/3", 0], ["Ba", "6c", 0.1989, 0.8011, 0.4179], ["O", "2b", "1/3", "2/3", 0.3189], ["Br", "6c", 0.1413, 0.8587, 0.0228], ["Br", "6c", 0.4703, 0.5297, 0.7106]], "relaxed_in": "r²SCAN+rVV10", "starting_structure": "a calculated one from the Materials Project"}, "ground_state": {"method": "r²SCAN+rVV10", "program": "dft", "energy_above_hull_meV_per_atom": 0, "magnetic_order": "none"}, "run_times": {"this_property": ["r²SCAN DFPT Raman tensors and χ⁽²⁾ with their ground state (22 atoms, 2×2×2 k-mesh, 12-point k-mesh for the density and further k-points of its own for the field's response): 93 s on 16 vCPUs (AMD EPYC)."]}}